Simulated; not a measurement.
{"formula": "Tc2C", "space_group": "P6_3/mmc", "property": "optical response and colour of a metal", "method": {"name": "r²SCAN", "program": "dft", "known_error": "In our tests on 21 metals, its reflectance near 633 nm missed the measured one by 4 percentage points in the median, but by 19 to 28 in copper, TiN and AuAl₂, and in an earlier test by 38 in VN."}, "notes": ["The spectrum is that of independent particles, without local fields or spin–orbit coupling. The free electrons' damping isn't calculated, but taken as 0.1 eV. The transitions between bands are smeared by 0.1 eV, and their lifetimes, which would smooth peaks and dips, are left out.", "A reflectance is a flat surface's at normal incidence, and the colour is that of its mirror reflection in daylight. They and ε are means over polarisations. The film is free-standing and has that mean ε, and the sunlight is AM1.5G. The sphere is far smaller than the wavelength, and a value for a range is a mean over photon energy.", "The lowest plasmon is taken as the first energy at which ε₁ rises through zero with an ε₂ under 2, or under 5 if that zero is sharp."], "structure": {"cell": {"a": 2.83, "c": 9.746}, "sites": [["Tc", "4f", "1/3", "2/3", 0.6089], ["C", "2c", "1/3", "2/3", 0.25]], "relaxed_in": "r²SCAN", "starting_structure": "a calculated one from the Open Quantum Materials Database"}, "values": {"unscreened_plasma_energy_of_free_electrons_eV": 6.01, "least_unscreened_plasma_energy_over_polarisations_eV": 4.95, "polarisation_of_plasmon_and_onset": "along c", "lowest_plasmon_eV": null, "interband_onset_eV": null, "reflectance_percent": {"450 nm": 63, "550 nm": 61, "633 nm": 54, "650 nm": 53}, "permittivity_at_633_nm": {"ε1": 30, "ε2": 21}, "interband_ε2": {"0.5 eV": 5.0, "0.75 eV": 9.9, "1 eV": 11, "1.25 eV": 14, "1.5 eV": 16, "2 eV": 22, "3 eV": 32, "5 eV": 14}, "colour_CIELAB": {"L*": 82, "a*": -4, "b*": -2, "C*": 5}, "sunlight_absorbed_by_an_opaque_piece_percent": 43, "daylight_through_a_10_nm_film_percent": 10, "width_of_hyperbolic_range_eV": 0.16, "absorption_of_a_small_sphere_in_water_um2_per_um3": {"400 to 700 nm": 5.7, "700 to 1350 nm": 3.5}, "mean_interband_ε2_from_800_to_2500_nm": 12}, "ground_state": {"method": "r²SCAN", "program": "dft", "energy_above_hull_meV_per_atom": 0, "magnetic_order": "none"}, "notes_on_the_results": {"notes": ["The free electrons' plasma energy is 6.01 eV (4.9 across c and 7.7 along c). The plasmon is given for light polarised along c, where the crystal conducts best. That polarisation's ε₁ first rises through zero at 1.36 eV, but with an ε₂ of 18 that is too damped to count as a plasmon. That polarisation has no plasmon up to 24 eV.", "Up to 8 eV, the mean ε₂ of the transitions between bands has a local peak of 48 at 2.6 eV. For light polarised along c, the ε₂ of the transitions between bands is already over 1 at 0.3 eV, the lowest energy that is looked at, so no onset is given.", "Between 0.5 and 5 eV, a small sphere of it in water absorbs with its most prominent peak at 0.80 eV, where its cross-section for each volume is 5.7 μm² per μm³ and ε is −2.0 + 10i for the polarisation that absorbs most. By 5 eV that cross-section has risen further, to 37. The sphere's plasmon needs ε₁ near −3.5 and a small ε₂.", "From 0.95 eV to 1.11 eV the crystal is hyperbolic: ε₁ is negative for one polarisation and positive for another, and in both larger in size than ε₂. The loss matters least at 1.00 eV, where ε is 13 + 9.3i across c and −33 + 24i along c. Its lower end is set by the positive ε₁, and just beyond it ε is 9.2 + 9.4i across c. Its upper end is set by the negative ε₁, and just beyond it ε is −18 + 18i along c."]}, "run_times": {"this_property": ["r²SCAN single point with independent-particle optics (6 atoms, 1,125 k-points, 79 bands, k·p interpolation between the k-points): 78 s on 4 vCPUs (Intel Xeon)."]}}